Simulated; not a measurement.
{"formula": "Li4Mn3Fe3Sb2O16", "space_group": "P1", "property": "band gap", "method": {"name": "HSE06, without phonons or spin–orbit coupling, but for the values that name the coupling", "program": "dft", "known_error": "In our tests on 44 magnetic insulators of 3d metals, HSE06 missed the measured gap, mostly an edge of absorption, by 0.7 eV on average, and was usually too wide."}, "notes": ["That is with the moments along c, and is only an estimate, since a magnet's band edges may be other states in the two methods.", "The remaining notes are on the crystal's structure and ground state.", "r²SCAN+U can choose the wrong magnetic order, or give one to a crystal that really has none."], "caution": "The crystal's structure or ground state is in some doubt; see the notes after the results.", "values": {"band_gap_eV": 2.42, "gap_type": "direct", "valence_top_at": "Γ", "conduction_bottom_at": "Γ", "least_direct_gap_eV": 2.42, "band_gap_with_spin_orbit_eV": 2.42, "sizes_of_the_largest_moments_within_atomic_spheres_μB": {"Fe": 4.01, "Mn": 3.32, "O": 0.22}}, "structure": {"cell": {"a": 5.876, "b": 5.925, "c": 9.668, "alpha": 89.94, "beta": 89.5, "gamma": 60.77}, "sites": [["Li", "1a", 0, 0, 0], ["Li", "1a", 0.0001, 0.9845, 0.5003], ["Li", "1a", 0.3331, 0.318, 0.4176], ["Li", "1a", 0.6681, 0.6652, 0.918], ["Mn", "1a", 0.164, 0.168, 0.7251], ["Mn", "1a", 0.1767, 0.6539, 0.7252], ["Mn", "1a", 0.341, 0.8183, 0.224], ["Fe", "1a", 0.6606, 0.1569, 0.7275], ["Fe", "1a", 0.8275, 0.8253, 0.2266], ["Fe", "1a", 0.8318, 0.3309, 0.2266], ["Sb", "1a", 0.3336, 0.3353, 0.9989], ["Sb", "1a", 0.6678, 0.6497, 0.4986], ["O", "1a", 0.0128, 0.9844, 0.8119], ["O", "1a", 0.0146, 0.9861, 0.3137], ["O", "1a", 0.0381, 0.5051, 0.8629], ["O", "1a", 0.1549, 0.1803, 0.102], ["O", "1a", 0.1703, 0.6668, 0.1073], ["O", "1a", 0.3216, 0.3339, 0.6267], ["O", "1a", 0.3334, 0.8071, 0.6023], ["O", "1a", 0.4647, 0.0367, 0.8564], ["O", "1a", 0.5133, 0.9461, 0.3575], ["O", "1a", 0.5151, 0.4527, 0.8653], ["O", "1a", 0.537, 0.482, 0.3658], ["O", "1a", 0.6567, 0.6633, 0.1226], ["O", "1a", 0.6629, 0.1575, 0.1092], ["O", "1a", 0.8117, 0.8359, 0.6034], ["O", "1a", 0.8427, 0.3192, 0.6094], ["O", "1a", 0.9661, 0.514, 0.3591]], "relaxed_in": "r²SCAN+U (U = 1.7 eV on Mn and 2.5 eV on Fe)", "starting_structure": "a calculated one from the Materials Project"}, "ground_state": {"method": "r²SCAN+U", "program": "dft", "energy_above_hull_meV_per_atom": 7, "band_gap_eV": 1.19, "band_gap_with_spin_orbit_eV": 1.19, "magnetic_order": "ferrimagnetic"}, "notes_on_the_results": {"notes": ["Both edges belong to the minority spin.", "Spin–orbit coupling doesn't change the gap in r²SCAN+U on this structure, and so is taken not to change HSE06's.", "The remaining notes are on the crystal's structure and ground state.", "The crystal's relaxation began in space group Cm with 28 atoms in the primitive cell, and didn't keep that symmetry."]}, "run_times": {"this_property": ["HSE06 single point with band energies (28 atoms, 32 k-points, bands at 5 k-points, spin-polarised): 1.7 min on 16 vCPUs (AMD EPYC)."]}}